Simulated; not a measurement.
{"formula": "RbInS2", "space_group": "C2/c", "property": "relaxed structure and ground state", "method": {"name": "vdW-DF-cx", "program": "VASP 6.6.1", "in_general": "The crystal is relaxed with density functional theory in VASP, a plane-wave PAW code, using vdW-DF-cx, a nonlocal van der Waals functional, with spin. DFT starts from a learned potential's guess (PET-MAD or PET-OMat) where that lies near the starting structure, and from the starting structure too where the guess goes far. A few collinear magnetic orders are tried wherever a moment survives, and the relaxation keeps the starting symmetry unless such an order lowers it. All this is at 0 K, for perfectly ordered crystals, without zero-point energy, spin–orbit coupling or a Hubbard U. VASP gives the energies, forces and stresses, and our own optimiser moves the atoms and the cell, with the stress corrected for the finite cutoff."}, "structure": {"cell": {"a": 11.074, "b": 11.074, "c": 15.662, "beta": 100.2}, "sites": [["Rb", "8f", 0.0349, 0.1874, 0.3885], ["Rb", "8f", 0.2159, 0.438, 0.1139], ["In", "8f", 0.1018, 0.1883, 0.6601], ["In", "8f", 0.1468, 0.4368, 0.84], ["S", "4e", 0, 0.4262, 0.25], ["S", "4e", 0, 0.9487, 0.25], ["S", "8f", 0.0468, 0.313, 0.9387], ["S", "8f", 0.2032, 0.0627, 0.5624], ["S", "8f", 0.2387, 0.1877, 0.2497]], "relaxed_in": "vdW-DF-cx", "starting_structure": "a measured one from the Crystallography Open Database", "before_relaxation": {"space_group": "C2/c", "cell": {"a": 11.065, "b": 11.064, "c": 15.58, "beta": 100.24}, "sites": [["Rb", "8f", 0.0349, 0.1875, 0.3878], ["Rb", "8f", 0.2155, 0.4381, 0.1122], ["In", "8f", 0.1018, 0.1883, 0.6598], ["In", "8f", 0.1467, 0.4367, 0.8404], ["S", "4e", 0, 0.4285, 0.25], ["S", "4e", 0, 0.9464, 0.25], ["S", "8f", 0.0467, 0.3128, 0.938], ["S", "8f", 0.2034, 0.0625, 0.5638], ["S", "8f", 0.2412, 0.1878, 0.2498]]}}, "values": {"volume_Å3_per_atom": 29.53, "density_g_per_cm3": 3.72, "formation_energy_eV_per_atom": -1.003, "band_gap_eV": 2.19, "least_direct_gap_eV": 2.19, "magnetic_order": "none"}, "measured": ["Measured at an unlisted temperature: a = 11.065 Å, b = 11.064 Å, c = 15.580 Å and β = 100.24° (Huang et al., Journal of Solid State Chemistry 178, 2128, 2005; COD 1535651). The relaxed volume is 0.7% larger. In the measured cell, the relaxed fractional coordinates put every atom within 0.03 Å of its measured place."], "notes_on_the_results": {"notes": ["Relaxed RbInS₂: space group C2/c, 32 atoms in the primitive cell, 29.53 Å³ per atom, 3.72 g/cm³", "Neighbours: Rb1 has 8 S (6 at 3.31 to 3.40 and 2 at 3.98 to 3.99 Å) and 2 Rb at 3.91 and 3.92 Å. Rb2 has 8 S (6 at 3.34 to 3.48 and 2 at 3.99 to 4.01 Å), 2 Rb at 3.91 and 3.92 Å and 2 In at 4.00 Å. In1 and In2 have 4 S at 2.47 to 2.48 Å [InS₄ tetrahedron, angles 105 to 112°]. S1, S2 and S5 have 2 In at 2.47 Å (104° apart) and 4 Rb at 3.40 to 3.48 Å. S3 and S4 have 2 In at 2.47 to 2.48 Å (104 to 105° apart) and 4 Rb (2 at 3.31 to 3.35 and 2 at 3.98 to 4.01 Å). The shortest In–In distance is 3.89 Å.", "Formation energy: −1.003 eV per atom, from bcc Rb (space group Im-3m), tetragonal In (space group I4/mmm) and orthorhombic S₈ (space group Fddd).", "Magnetism: no moments survive from a start with parallel spins.", "Band gap (vdW-DF-cx): 2.19 eV, direct, at Γ. The valence bands are as high at a point near k = (0.13, 0.13, −0.04), to within 0.01 eV. Here k is in the reciprocal axes of the conventional cell."]}, "run_times": {"this_calculation": ["The learned potential PET-MAD, first guess at the structure, which DFT may not use (32 atoms): 13 s on 4 vCPUs (AMD EPYC).", "VASP, vdW-DF-cx single point, 2 runs (32 atoms): 12 min (24 k-points) and 21 min (9 k-points, spin-polarised, light settings) on 32 vCPUs (AMD EPYC).", "The learned potential PET-OMat, finite-difference Hessian to precondition DFT's relaxation (32 atoms): 10 s on 4 vCPUs (Intel Xeon).", "VASP, vdW-DF-cx relaxation (32 atoms, 9 k-points, 4 steps): 17 min on 32 vCPUs (AMD EPYC).", "VASP, vdW-DF-cx single point with band energies (32 atoms, 12 k-points, bands at 78 k-points): 74 min on 32 vCPUs (AMD EPYC).", "Together these used 66 vCPU-hours."]}}